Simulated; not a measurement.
{"material": "amorphous HfO₂", "defect": "Br in place of O", "method": "These results are calculated by density functional theory, in the hybrid HSE06 unless a key names another functional. The film is modelled by 6 periodic cells, with no surface, which were chosen from 12 for a low energy and a wide gap. First the learned potential PET-MAD-S 1.6 quenched them from the melt at about 70 K/ps, with springs to keep hot anions from pairing. r²SCAN then aged each by keeping whichever of over 100 local disturbances lowered it, and r²SCAN+rVV10 relaxed it to zero stress. Plain r²SCAN then relaxed its atoms once more. Each site is a random O atom of a cell. The film only relaxes about the defect, and isn't melted or annealed with it, so an impurity that was there during growth may be bonded otherwise. Our plane-wave PAW DFT code relaxed each charge at fixed volume and spin, first in r²SCAN (500 eV) from distorted starts and from the neighbouring charges' structures, and then in HSE06 (450 eV) from the best of those, at Γ. Spin–orbit coupling and zero-point motion are left out. Charged cells have Kumagai and Oba's correction, and vertical levels that of Gake et al., both in our own code, with the film's dielectric constants from perturbation theory in r²SCAN, at Γ in one to three of its cells.", "known_error": "In our tests, mostly on vacancies, H and main-group guests in oxides and nitrides, a site's thermodynamic level in HSE06 moved by 0.05 eV in VASP at the same structures (root mean square), by 0.2 in a cell four times as large, and by 0.2 with 60% more starts, which moved a mean of six sites by 0.1. Most hardly moved, and a few by 1 eV or more. Those starts moved HSE06's vertical levels by 0.4 eV, and formation energies in both HSE06 and r²SCAN by 0.2, apart from two sites in Si₃N₄. Where we compared them, HSE06's gaps of such cells lay from about 1.5 eV under measured ones (SiO₂ and AlN) to about 1 over (Nb₂O₅), so whether a level near an edge is in a real film's gap isn't settled.", "check_against_measurements": "In HSE06, eleven vertical levels in amorphous oxides were 0.9 eV from measured absorption, photoemission and detrapping energies (root mean square), which misses our bar of 0.6, though an absorption also has the attraction that these leave out. The error in a change was 1.2 eV, against 2.1 for predicting none. HSE06's thermodynamic levels in two silicate glasses failed against redox potentials in melts: under 80% of pairs were in order, and changes were worse than predicting none. A melt compensates each charge and these cells don't, and the errors follow the defect's charge, by about 1 eV for each unit.", "definitions": "A level is the Fermi level at which two relaxed charges are equal in energy, whatever barrier lies between them. A vertical level keeps the atoms of its first charge, and has no attraction between electron and hole. Each method's edges are its own highest filled and lowest empty levels of the same cell with nothing added. They can be tail states, and they and the film's own traps can lie on the miscoordinated atoms that a fast quench leaves. U is the level at which a charge gains an electron less that at which it loses one. It is given only at sites where every carrier is on or beside the defect, so its mean needn't be the difference of the mean levels. A carrier counts as spread if under about half of it lies in a sphere of 15 atoms' volume. So small a cell can't hold a shallow, hydrogen-like state. A state with no unpaired electron is spin-restricted. Each method has its own state of each charge, which is the lowest that it found, except that one with a spread carrier has to be 0.7 eV lower to count, and one with a carrier trapped elsewhere 0.5 eV. Charges that weren't tried can be lower, as the film itself can trap further carriers. A bond is any contact within 0.45 Å of the covalent radii's sum that no third atom bridges at over 80°. Formation energies have the Fermi level at the method's own valence edge, and exchange atoms with solid Br₂ and O₂ molecules. They leave out what the glass itself gained, where undoing the defect shows a gain. An atom's spin or share is that in its Voronoi cell.", "charges_tried": ["+1", "0", "−1"], "site": "2 of 6", "place_angstrom": [0.13, 5.08, 4.43], "bonds_of_the_O_that_was_there_in_r2scan": "Hf at 2.00, Hf at 2.08, Hf at 2.14 Å", "the_host_cells_atoms_by_number_of_bonds_in_r2scan": {"Hf": {"6": 9, "7": 20, "8": 6, "9": 1}, "O": {"2": 1, "3": 37, "4": 32, "5": 2}}, "structure_before_relaxing_made_from_the_r2scan_host": {"lattice_angstrom": [[10.716, 0.198, -0.135], [0.195, 10.856, 0.181], [-0.131, 0.181, 10.721]], "positions_angstrom": {"Hf1": [1.67, 3.96, 5.41], "Hf2": [6.84, 9.04, 3.73], "Hf3": [1.4, 0.49, 5.13], "Hf4": [10.37, 1.7, 2.47], "Hf5": [6.75, 5.89, 2.44], "Hf6": [5.94, 1.47, 8.75], "Hf7": [9.3, 11.17, 10.78], "Hf8": [10.06, 5.91, 7.61], "Hf9": [9.34, 3.9, 4.69], "Hf10": [2.89, 4.46, 9.14], "Hf11": [5.9, 4.32, 7.35], "Hf12": [5.94, 4.17, 10.67], "Hf13": [2.96, 1.64, 7.52], "Hf14": [10.06, 9.2, 4.92], "Hf15": [5.26, 6.97, 9.06], "Hf16": [3.14, 9.58, 9.57], "Hf17": [7.66, 6.71, 5.67], "Hf18": [6.6, 9.41, 0.5], "Hf19": [2.44, 4.19, 1.81], "Hf20": [4.82, 9.37, 6.46], "Hf21": [9.97, 4.2, 0.06], "Hf22": [1.61, 8.99, 2.24], "Hf23": [10.19, 6.52, 2.88], "Hf24": [7.77, 9.19, 8.01], "Hf25": [6.88, 1.93, 2.2], "Hf26": [0.23, 10.12, 8.13], "Hf27": [4.4, 6.13, 4.87], "Hf28": [4.11, 7.13, 1.28], "Hf29": [2.0, 7.46, 6.84], "Hf30": [1.72, 1.21, 0.14], "Hf31": [8.98, 7.84, 10.76], "Hf32": [9.47, 2.66, 7.6], "Hf33": [4.57, 2.64, 4.63], "Hf34": [1.31, 6.86, 10.36], "Hf35": [4.22, 10.75, 2.73], "Hf36": [7.54, 0.67, 5.51], "O37": [5.91, 6.32, 6.53], "O38": [1.08, 9.46, 6.24], "O39": [8.3, 10.36, 4.19], "O40": [10.89, 7.74, 1.1], "O41": [1.42, 5.94, 8.25], "O42": [3.9, 3.96, 0.49], "O43": [8.36, 4.91, 6.44], "O44": [4.77, 8.72, 10.52], "O45": [1.63, 2.27, 1.87], "O46": [2.92, 12.92, 5.52], "O47": [9.86, 4.17, 8.78], "O48": [5.77, 6.01, 0.48], "O49": [3.08, 4.05, 3.8], "O50": [10.38, 2.18, 0.23], "O51": [2.34, 2.45, 9.4], "O52": [8.77, 2.79, 3.06], "O53": [10.02, 6.48, 9.68], "O54": [5.26, 10.09, 4.49], "O55": [4.22, 5.5, 7.98], "O56": [8.57, 6.46, 1.55], "O57": [6.48, 1.84, 4.32], "O58": [3.57, 8.38, 7.98], "O59": [6.67, 10.97, 7.29], "O60": [7.33, 10.84, 9.79], "O61": [7.0, 8.8, 5.87], "O62": [0.42, 2.4, 4.34], "O63": [8.83, 2.14, 5.75], "O64": [1.35, 4.74, 10.56], "O65": [10.68, 10.97, 4.02], "O66": [6.36, 8.0, 1.96], "O67": [7.37, 2.75, 7.96], "O68": [8.59, 9.35, 1.06], "O69": [3.64, 8.67, 2.54], "O70": [2.53, 3.62, 7.25], "O71": [4.54, 1.8, 2.78], "O72": [8.55, 0.98, 1.52], "O73": [10.65, 4.05, 6.44], "O74": [2.51, 5.83, 5.66], "O75": [3.22, 0.0, 0.67], "O76": [6.55, 5.36, 8.98], "O77": [4.63, 5.95, 2.85], "O78": [8.79, 7.82, 4.11], "O79": [1.26, 8.44, 8.75], "O80": [4.18, 0.38, 8.78], "O81": [0.54, 10.55, 1.32], "O82": [3.32, 10.74, 6.54], "O83": [2.19, -0.24, 3.37], "O84": [8.21, 5.38, 3.88], "O85": [5.37, 4.34, 5.25], "O86": [2.31, 6.24, 1.68], "O87": [6.34, 3.89, 2.11], "O88": [6.27, 7.04, 4.18], "O89": [4.9, 2.24, 6.76], "O90": [5.87, 8.63, 8.04], "O91": [10.81, 4.87, 1.8], "O92": [6.27, 1.91, 0.17], "O93": [0.72, 1.14, 7.0], "O94": [8.09, 4.01, 0.23], "O95": [6.27, 10.57, 2.16], "O96": [10.72, 7.36, 6.23], "O97": [2.37, 8.43, 0.4], "O98": [3.75, 7.97, 5.53], "O99": [9.25, 10.14, 6.7], "O100": [8.51, 7.34, 7.49], "O101": [0.61, 8.02, 3.7], "O102": [9.55, 9.42, 9.36], "O103": [4.92, 3.32, 8.99], "O104": [7.22, 8.08, 9.89], "O105": [3.35, 6.57, 10.04], "O106": [1.63, 10.9, 9.43], "O107": [9.58, 1.03, 8.72], "Br108": [0.13, 5.08, 4.43]}}, "gap_in_hse06_ev": 5.43, "gap_in_r2scan_ev": 4.33, "levels": [{"charges": "+1/0", "above_valence_edge_in_hse06_ev": 4.21, "below_conduction_edge_in_hse06_ev": 1.22, "above_valence_edge_in_r2scan_ev": 3.42, "notes_on_hse06": ["Here a carrier lies mainly on the film's atoms beyond the defect's first neighbours at charge 0, in a trap that the film has anyway or that the defect made."]}, {"charges": "0/−1", "above_valence_edge_in_hse06_ev": 4.32, "below_conduction_edge_in_hse06_ev": 1.11, "above_valence_edge_in_r2scan_ev": 3.56, "notes_on_hse06": ["Here a carrier lies mainly on the film's atoms beyond the defect's first neighbours at charge 0 and −1, in a trap that the film has anyway or that the defect made."]}], "states_in_hse06": [{"charge": "+1", "unpaired_electrons": 0, "lowest_of_the_charges_tried_at_fermi_levels": "below 4.21 eV", "formation_energy_in_r2scan_ev": 3.53, "correction_included_in_hse06_ev": 0.23, "bonds_of_the_added_Br": "Hf at 2.52, Hf at 2.63, Hf at 3.18 Å", "other_minima": [{"uncorrected_energy_over_this_in_hse06_ev": 0.09, "unpaired_electrons": 0}], "unpaired_electrons_tried_in_either_method": [0], "starts": {"HSE06": 2, "r²SCAN": 8}, "largest_force_ev_per_angstrom": 0.013, "relaxed_positions_of_atoms_that_moved_over_0.15_angstrom": {"Hf1": [1.79, 3.81, 5.59], "Hf3": [1.49, 0.33, 5.18], "Hf4": [10.35, 1.86, 2.51], "Hf13": [2.92, 1.49, 7.68], "Hf14": [9.96, 9.38, 4.84], "Hf19": [2.72, 4.21, 1.9], "Hf20": [4.75, 9.18, 6.39], "Hf22": [1.61, 9.08, 2.1], "Hf23": [9.88, 6.8, 2.66], "Hf27": [4.41, 5.96, 4.88], "Hf29": [2.01, 7.3, 6.89], "Hf31": [8.98, 7.88, 10.55], "Hf33": [4.64, 2.57, 4.77], "O47": [10.02, 4.11, 8.73], "O49": [3.31, 4.02, 4.02], "O51": [2.56, 2.39, 9.57], "O55": [4.34, 5.38, 8.14], "O56": [8.36, 6.64, 1.39], "O58": [3.59, 8.19, 7.96], "O62": [0.37, 2.83, 4.23], "O64": [1.4, 4.67, 10.69], "O65": [10.62, 11.24, 4.16], "O70": [2.41, 3.44, 7.45], "O73": [10.65, 4.29, 6.28], "O74": [2.82, 5.54, 6.1], "O75": [3.08, -0.06, 0.76], "O76": [6.69, 5.41, 8.97], "O78": [8.68, 7.93, 4.14], "O82": [3.29, 10.58, 6.67], "O84": [8.38, 5.54, 3.82], "O85": [5.56, 4.27, 5.31], "O91": [10.4, 4.99, 1.88], "O98": [3.63, 7.81, 5.46], "O101": [0.29, 8.4, 3.45], "O103": [5.09, 3.29, 9.03], "O106": [1.78, 10.98, 9.23], "Br108": [1.19, 5.91, 4.12]}}, {"charge": "0", "unpaired_electrons": 1, "carriers": "some trapped elsewhere in the film", "lowest_of_the_charges_tried_at_fermi_levels": "above 4.21 eV and below 4.32 eV", "formation_energy_in_r2scan_ev": 6.94, "bonds_of_the_added_Br": "Hf at 2.69, Hf at 2.83, Hf at 2.89, Hf at 2.94 Å", "atoms_with_most_spin": [{"atom": "Hf9", "spin": 0.27, "from_the_added_atom_angstrom": 4.6, "bonds": "O at 2.01, O at 2.04, O at 2.06, O at 2.08, O at 2.20, O at 2.21 Å"}, {"atom": "Hf23", "spin": 0.25, "from_the_added_atom_angstrom": 2.7, "bonds": "O at 1.99, O at 2.03, O at 2.25, O at 2.25, O at 2.27, O at 2.33, Br at 2.69 Å"}], "other_minima": [{"uncorrected_energy_over_this_in_hse06_ev": 0.21, "unpaired_electrons": 1}, {"uncorrected_energy_over_this_in_hse06_ev": 0.91, "unpaired_electrons": 1}], "unpaired_electrons_tried_in_either_method": [1], "starts": {"HSE06": 4, "r²SCAN": 14}, "largest_force_ev_per_angstrom": 0.05, "relaxed_positions_of_atoms_that_moved_over_0.15_angstrom": {"Hf1": [1.74, 3.93, 5.55], "Hf3": [1.53, 0.31, 5.18], "Hf4": [10.4, 1.99, 2.57], "Hf5": [6.85, 5.88, 2.27], "Hf6": [5.92, 1.32, 8.53], "Hf7": [8.94, 11.61, 10.89], "Hf9": [9.34, 4.09, 4.69], "Hf12": [6.13, 4.14, 10.66], "Hf13": [2.83, 1.5, 7.67], "Hf14": [9.85, 9.6, 4.8], "Hf16": [3.14, 9.44, 9.43], "Hf19": [2.77, 4.1, 1.81], "Hf21": [9.98, 4.43, 0.17], "Hf22": [1.57, 9.18, 2.04], "Hf23": [10.03, 6.82, 2.93], "Hf25": [7.02, 1.95, 2.35], "Hf30": [1.46, 1.22, 0.09], "Hf31": [9.12, 8.1, 10.73], "Hf32": [9.67, 2.63, 7.55], "Hf36": [7.55, 0.98, 5.71], "O38": [0.89, 9.43, 6.2], "O39": [8.08, 10.55, 4.33], "O42": [4.1, 3.88, 0.37], "O47": [9.72, 4.13, 8.83], "O49": [3.18, 4.12, 3.93], "O50": [10.18, 2.4, 0.43], "O51": [2.46, 2.41, 9.51], "O52": [8.71, 3.0, 3.09], "O55": [4.37, 5.24, 8.13], "O56": [8.52, 6.98, 1.64], "O58": [3.61, 8.19, 7.92], "O59": [6.5, 10.86, 7.13], "O60": [7.28, 10.8, 9.65], "O61": [6.86, 8.73, 5.86], "O62": [0.41, 3.03, 4.2], "O63": [9.03, 2.29, 5.65], "O64": [1.35, 4.62, 10.67], "O65": [10.66, 11.42, 4.24], "O67": [7.5, 2.37, 7.59], "O68": [8.55, 9.58, 0.94], "O69": [3.7, 8.77, 2.38], "O70": [2.44, 3.47, 7.38], "O71": [4.4, 1.86, 2.83], "O72": [8.73, 0.92, 1.95], "O73": [10.67, 4.23, 6.45], "O74": [2.74, 5.62, 6.01], "O75": [2.89, 0.01, 0.78], "O76": [6.75, 5.27, 8.97], "O77": [4.71, 5.85, 2.72], "O78": [8.69, 8.0, 4.3], "O81": [0.41, 10.63, 1.1], "O82": [3.26, 10.6, 6.67], "O84": [8.34, 5.59, 3.81], "O86": [2.48, 6.05, 1.47], "O91": [10.59, 5.11, 1.97], "O92": [7.13, 1.96, 0.18], "O94": [8.1, 4.66, 0.6], "O95": [6.21, 10.67, 2.06], "O96": [10.79, 7.06, 6.25], "O99": [9.15, 10.4, 6.77], "O101": [-0.07, 8.78, 3.26], "O102": [9.52, 9.44, 9.2], "O103": [5.3, 3.14, 9.05], "O106": [1.8, 10.95, 9.21], "O107": [9.84, 1.17, 8.94], "Br108": [1.84, 7.05, 3.89]}}, {"charge": "−1", "unpaired_electrons": 0, "carriers": "some trapped elsewhere in the film", "lowest_of_the_charges_tried_at_fermi_levels": "above 4.32 eV", "formation_energy_in_r2scan_ev": 10.5, "correction_included_in_hse06_ev": -0.04, "bonds_of_the_added_Br": "Hf at 2.69, Hf at 2.71, Hf at 2.80, Hf at 2.96 Å", "trapped_pairs": [{"what": "a pair of electrons", "mainly_on": [{"atom": "Hf23", "share": 0.24, "from_the_added_atom_angstrom": 2.7, "bonds": "O at 2.07, O at 2.09, O at 2.25, O at 2.27, O at 2.33, O at 2.51, Br at 2.71 Å"}, {"atom": "Hf9", "share": 0.24, "from_the_added_atom_angstrom": 4.7, "bonds": "O at 2.01, O at 2.06, O at 2.12, O at 2.18, O at 2.21, O at 2.23 Å"}, {"atom": "Hf1", "share": 0.12, "from_the_added_atom_angstrom": 3.5, "bonds": "O at 2.04, O at 2.05, O at 2.06, O at 2.15, O at 2.16, O at 2.18 Å"}]}], "other_minima": [{"uncorrected_energy_over_this_in_hse06_ev": 0.39, "unpaired_electrons": 2}], "unpaired_electrons_tried_in_either_method": [0, 2], "starts": {"HSE06": 2, "r²SCAN": 25}, "largest_force_ev_per_angstrom": 0.032, "relaxed_positions_of_atoms_that_moved_over_0.15_angstrom": {"Hf4": [10.32, 1.87, 2.49], "Hf14": [9.89, 9.41, 4.82], "Hf23": [10.06, 6.56, 2.98], "Hf36": [7.52, 0.81, 5.62], "O38": [0.93, 9.49, 6.16], "O39": [8.14, 10.45, 4.27], "O40": [11.01, 7.72, 0.97], "O55": [4.27, 5.36, 8.03], "O62": [0.42, 2.61, 4.3], "O65": [10.56, 11.23, 4.09], "O67": [7.41, 2.61, 7.85], "O69": [3.71, 8.72, 2.42], "O70": [2.42, 3.49, 7.34], "O74": [2.65, 5.64, 5.97], "O78": [8.64, 7.89, 4.26], "O81": [0.51, 10.55, 1.16], "O86": [2.43, 6.14, 1.43], "O99": [9.16, 10.26, 6.76], "O101": [-0.09, 8.56, 3.27], "O106": [1.76, 10.95, 9.24], "O107": [9.72, 1.07, 8.81], "Br108": [1.86, 7.0, 3.89]}}]}